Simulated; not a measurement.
{"formula": "In3AlAs4", "space_group": "P-43m", "property": "a dopant's or impurity's charge states, levels and formation energy", "of": {"defect": "Sr on Al's site"}, "series": ["Guests on Al's site in In3AlAs4 (P-43m)", "Sr on Al's site in different crystals"], "results": {"r²SCAN+rVV10": {"method": {"name": "r²SCAN+rVV10 supercell at one k-point, searched from several starting structures in PBEsol, corrected for its size, and set against HSE06's band edges, with the energies of the states that are stable or nearly so from a larger supercell of 96 atoms at four k-points", "program": "VASP 6.6.1 for the supercells and the alignment of the band edges, and our DFT code for the host's permittivities, gap in HSE06 and competing phases, with our own scripts for the search, the relaxations and the size correction", "known_error": "As it's run here, 23 levels of single acceptors were 0.20 eV from measured ones on average, or 48% of their mean depth, and mostly too deep. It gave no value for 1 more, which may be the harder ones. The tests of the method as it's run here weren't blind: the calculation, and our rules for which values count, were refined after results on those cases had been seen, though nothing was fitted to them. With earlier builds and no larger supercell, a blind test missed our pass mark on 15 acceptors, whose depths were 0.20 eV from measured ones on average (75% of the mean depth), and mostly too large. Localised holes have come out as much as 0.8 eV too deep, which for Zn in Ga₂O₃ was 108% of the measured depth. Formation energies were checked only for 8 interstitial 3d metals in Si, and were 0.43 eV (16%) from measured ones on average, and mostly too low.", "formation_energies": "They are VASP's, all lowered by 0.02 eV, which is our DFT code's difference from it on single points at a charge of −1, each with its own elements. That is because VASP's PAW files here are lighter."}, "values": {"host_band_gap_in_HSE06_eV": 1.04, "stable_charges": [0, -1], "further_charges_may_be_stable": true, "transition_levels": [{"charges": "0/-1", "rests_on": "the carrier's orbital in the distorted cell without it, which avoids self-interaction", "above_valence_band_eV": 0.38, "below_conduction_band_eV": 0.66, "kind": "hole localised at the defect"}], "formation_energy_with_fermi_level_at_valence_band_top_eV": {"0": 2.31, "-1": 2.68}, "formation_energy_with_fermi_level_in_mid_gap_eV": 2.17, "growth_for_these_energies": {"favours_the_defect": "most", "chemical_potentials_from_elements_at_0_K_eV": {"Sr": -2.61, "Al": -1.1}, "in_equilibrium_with": ["the phases into which the crystal would decompose, in its place", "solid InAs from the Materials Project", "solid AlAs from the Materials Project", "solid SrAs₃ from the Materials Project", "solid Sr₃In₂As₄ (structure by analogy)"]}, "unpaired_electrons": {"0": 1, "-1": 0}}, "bader_charges": {"method": "Bader's partition of r²SCAN+rVV10's density in our DFT code, on VASP's structures and spins, in units of e. They are usually much smaller than formal charges.", "by_the_cell's_charge": {"−1": {"guest": 1.42, "atom_that_it_replaces": 2.08, "nearest_neighbours": [{"element": "As", "count": 4, "mean_charge": -1.06, "in_the_perfect_crystal": -1.15}]}}}, "second_code": {"method": "Our DFT code repeated the stable states in r²SCAN+rVV10 as single points on VASP's structures and spins, with its own PAW files and its own energies of the elements. It then searched each for a lower electronic state, with the spin free and the atoms held. The structures, the band edges, any change in a larger supercell and any hydrogen-like estimate are taken from the first calculation, so those aren't checked. For a localised carrier only the closed shell at its structure was repeated, since its energy is taken from that.", "levels_above_valence_band": {"(0/−1)": {"VASP_eV": 0.38, "dft_eV": 0.37, "difference_as_percent_of_the_gap": -0.7}}, "formation_energy_from_the_elements_in_mid_gap": {"VASP_eV": 0.67, "dft_eV": 0.66, "difference_as_percent": -2.5}, "search_by_charge": {"−1": "It found no state more than 0.05 eV lower."}}}, "HSE06": {"method": {"name": "HSE06 supercell at one k-point, with the atoms relaxed from where r²SCAN+rVV10 left them after a search in PBEsol, and also from where the other hybrid did, and corrected for its size, with r²SCAN+rVV10's changes of energy in a larger supercell of 96 atoms at four k-points", "program": "Our DFT code, after the semilocal runs in VASP 6.6.1, with our own scripts for the search, the relaxations and the size correction", "known_error": "As it's run here, 22 levels of single acceptors were 0.12 eV from measured ones on average, or 29% of their mean depth. It gave no value for 2 more, which may be the harder ones. The tests of the method as it's run here weren't blind: the calculation, and our rules for which values count, were refined after results on those cases had been seen, though nothing was fitted to them. It usually binds a localised hole less deeply than the study in r²SCAN does."}, "values": {"host_band_gap_eV": 1.04, "stable_charges": [0, -1], "further_charges_may_be_stable": true, "transition_levels": [{"charges": "0/-1", "above_valence_band_eV": 0.3, "below_conduction_band_eV": 0.74}]}}, "DD-RSH-CAM": {"method": {"name": "DD-RSH-CAM supercell at one k-point, with the atoms relaxed from where r²SCAN+rVV10 left them after a search in PBEsol, and corrected for its size, with r²SCAN+rVV10's changes of energy in a larger supercell of 96 atoms at four k-points", "program": "Our DFT code, after the semilocal runs in VASP 6.6.1, with our own scripts for the search, the relaxations and the size correction", "known_error": "As it's run here, 20 levels of single acceptors were 0.53 eV from measured ones on average, or 122% of their mean depth, and mostly too deep. We count that as a miss. It gave no value for 4 more, which may be the harder ones. The tests of the method as it's run here weren't blind: the calculation, and our rules for which values count, were refined after results on those cases had been seen, though nothing was fitted to them. Localised holes have come out over 1 eV too deep, which for Li in MgO is over 150% of the measured depth."}, "values": {"host_band_gap_eV": 1.15, "stable_charges": [0, -1], "further_charges_may_be_stable": true, "transition_levels": [{"charges": "0/-1", "above_valence_band_eV": 0.37, "below_conduction_band_eV": 0.79}], "capture_of_a_carrier": {"charge_before": 0, "captures": "electron", "zero_phonon_line_eV": 0.79, "relaxation_energy_eV": 0.12, "mean_phonon_energy_meV": 20, "huang_rhys_factor": 6.2, "classical_barrier_to_nonradiative_capture_eV": 0.89, "emission_peak_if_radiative_eV": 0.67, "emission_width_at_300_K_eV": 0.19}}}}, "formation_energy_from_the_elements_in_mid_gap": {"about": "The guest comes from its element at 0 K, and any atom that it replaces returns to its own, so no compound limits their chemical potentials. The Fermi level is in the middle of HSE06's gap, and each method has its own lowest charge there. The elements have r²SCAN's structures and magnetic orders in each method, but for weak moments and moves worth under 0.05 eV, and any change that r²SCAN found in a larger supercell is added in each. Unless it's noted otherwise, the r²SCAN and rev-vdW-DF2 values are VASP's, shifted by our DFT code's difference from it on single points in r²SCAN. The HSE06 value comes from the same code and supercells as its levels, with no dispersion forces. The rev-vdW-DF2 value comes from single points in VASP on r²SCAN's structures and spins, at each charge within 0.5 eV of the lowest in r²SCAN. HSE06's and rev-vdW-DF2's formation energies haven't been checked against measurements.", "r²SCAN+rVV10": {"program": "VASP, shifted towards our DFT code", "charge": -1, "energy_eV": 0.66}, "HSE06": {"program": "our DFT code", "charge": -1, "energy_eV": 0.94, "by_charge_with_fermi_level_at_valence_band_top_eV": {"0": 1.17, "−1": 1.46}}, "rev-vdW-DF2": {"program": "VASP, shifted towards our DFT code", "charge": -1, "energy_eV": 0.95}, "agreement": {"on_the_sign": "they agree", "spread_eV": 0.29, "spread_as_percent_of_the_mean_size": 34}}, "explaining_quantities": {"about": "These are for the first supercell, and the charges that came out stable, except those whose energy is only an estimate. Each functional relaxes from the last one's structure, and stops once it's predicted to gain under 8 meV more (16 in r²SCAN, after its first step), so distances may be a few hundredths of an Å off its own minimum, or still the last one's. One k-point can split bonds that should be equal, by as much as 6% for a soft centre in a narrow gap, and so a splitting of that size doesn't show a real distortion. A guest's move off its site may be false too. Orbitals are Kohn–Sham ones at the supercell's one k-point, which misses the band edges, and count from that functional's own valence-band top with no correction for the cell's charge, so they aren't transition levels. The nearest atoms needn't all be bonded.", "host_band_edges_on_r²SCAN+rVV10's_structure_with_the_mean_potentials_aligned": {"r²SCAN+rVV10": {"valence_band_top_eV": 0.0, "conduction_band_bottom_eV": 0.74}, "HSE06": {"valence_band_top_eV": -0.17, "conduction_band_bottom_eV": 0.87}}, "host_static_permittivity_in_r²SCAN_principal_values": [13.6, 13.6, 13.6], "r²SCAN+rVV10": {"moments_and_shares": "within VASP's atomic spheres", "nearest_atoms_of_the_replaced_atom_Å": {"As": [2.48, 2.48, 2.48, 2.48]}, "by_charge": {"0": {"nearest_atoms_Å": {"As": [2.91, 2.92, 2.94, 2.94]}, "guest_off_its_site_Å": 0.62, "largest_move_of_a_host_atom_Å": 1.07, "percent_of_the_trapped_carrier_on_the_guest": 10}, "-1": {"nearest_atoms_Å": {"As": [2.91, 2.92, 2.93, 2.94]}, "guest_off_its_site_Å": 0.45, "largest_move_of_a_host_atom_Å": 0.88, "the_cell's_moment_μB": 0, "highest_filled_orbital": {"eV": 0.05, "percent_on_the_guest": 8}, "lowest_empty_orbital": {"eV": 1.99, "percent_on_the_guest": 0}}}}, "HSE06": {"moments_and_shares": "Hirshfeld's and Voronoi's, in our DFT code", "nearest_atoms_of_the_replaced_atom_Å": {"As": [2.48, 2.48, 2.48, 2.48]}, "by_charge": {"0": {"nearest_atoms_Å": {"As": [2.92, 2.94, 2.95, 2.97]}, "guest_off_its_site_Å": 0.6, "largest_move_of_a_host_atom_Å": 1.09, "the_cell's_moment_μB": 1, "moment_on_the_guest_μB": 0.08, "highest_filled_orbital": {"eV": -0.37, "percent_on_the_guest": 4}, "lowest_empty_orbital": {"eV": 0.43, "percent_on_the_guest": 7}}, "-1": {"nearest_atoms_Å": {"As": [2.9, 2.91, 2.92, 2.93]}, "guest_off_its_site_Å": 0.41, "largest_move_of_a_host_atom_Å": 0.84, "the_cell's_moment_μB": 0, "highest_filled_orbital": {"eV": -0.05, "percent_on_the_guest": 6}, "lowest_empty_orbital": {"eV": 2.36, "percent_on_the_guest": 1}}}}, "DD-RSH-CAM": {"moments_and_shares": "Hirshfeld's and Voronoi's, in our DFT code", "nearest_atoms_of_the_replaced_atom_Å": {"As": [2.48, 2.48, 2.48, 2.48]}, "by_charge": {"0": {"nearest_atoms_Å": {"As": [2.91, 2.93, 2.94, 2.96]}, "guest_off_its_site_Å": 0.62, "largest_move_of_a_host_atom_Å": 1.1, "the_cell's_moment_μB": 1, "moment_on_the_guest_μB": 0.08, "highest_filled_orbital": {"eV": -0.36, "percent_on_the_guest": 4}, "lowest_empty_orbital": {"percent_on_the_guest": 7}}, "-1": {"nearest_atoms_Å": {"As": [2.9, 2.91, 2.91, 2.92]}, "guest_off_its_site_Å": 0.43, "largest_move_of_a_host_atom_Å": 0.84, "the_cell's_moment_μB": 0, "highest_filled_orbital": {"eV": -0.02, "percent_on_the_guest": 6}, "lowest_empty_orbital": {"eV": 2.41, "percent_on_the_guest": 1}}}}}, "structure": {"host": {"relaxed_in": "r²SCAN+rVV10", "relaxed_by": "our DFT code", "cell": {"a": 5.973}, "sites": [["In", "3c", 0, 0.5, 0.5], ["Al", "1a", 0, 0, 0], ["As", "4e", 0.2392, 0.2392, 0.2392]], "starting_structure": "an ordered model of a disordered alloy, made by putting other elements into a structure from the Materials Project or the Crystallography Open Database and relaxing it with the learned potential PET-OMat"}, "defect_in_r²SCAN+rVV10": {"supercell_vectors_Å": [[-5.973, -5.973, 5.973], [-5.973, 5.973, 5.973], [-5.973, 0.0, -11.945]], "the_16_nearest_atoms_from_the_guest_by_charge_Å": {"0": [["As", -1.85, 1.11, -1.95], ["As", -1.8, -1.99, 1.14], ["As", 1.77, 1.62, 1.7], ["As", 1.17, -1.96, -1.85], ["In", -0.35, 2.73, 2.8], ["In", 2.88, 2.72, -0.42], ["In", 2.86, -0.51, 2.78], ["In", -3.32, 2.58, -0.44], ["In", -3.32, -0.53, 2.61], ["In", -0.34, 2.59, -3.41], ["In", 2.7, -0.52, -3.35], ["In", -0.35, -3.48, 2.64], ["In", 2.71, -3.47, -0.44], ["As", -1.7, 4.09, 1.02], ["As", -1.71, 0.94, 4.12], ["As", 1.09, 4.09, -1.76]], "-1": [["As", -1.81, 1.27, -1.89], ["As", 1.76, 1.59, 1.71], ["As", -1.73, -1.97, 1.31], ["As", 1.34, -1.94, -1.75], ["In", -0.18, 2.77, 2.88], ["In", 2.93, 2.78, -0.24], ["In", 2.91, -0.38, 2.87], ["In", -3.23, 2.7, -0.3], ["In", -3.21, -0.44, 2.75], ["In", -0.23, 2.72, -3.31], ["In", 2.84, -0.43, -3.2], ["In", -0.23, -3.42, 2.81], ["In", 2.85, -3.42, -0.29], ["In", -3.22, -0.35, -3.29], ["As", -1.59, 4.18, 1.17], ["As", -1.58, 1.02, 4.24]]}}}, "notes": {"on all the methods": ["Charges from +3 to −1 were calculated, in a supercell of 48 atoms whose images lie 10.3 Å apart. There, at one mean-value k-point, away from Γ, VASP relaxed 34 defect structures with PBEsol, and then, with r²SCAN+rVV10, the best at each charge that the defect held. A relaxation stops, often at its first step in the second functional, once it is predicted to gain under 4 meV more in the first or 8 meV in the second (16 after its first step), and that gain is counted. One that runs out of steps may have up to 50 meV left. The size correction (after Kumagai and Oba) uses a static permittivity of 13.6. Of the structures in PBEsol, 12 began from random distortions, at charges of +1, 0 and −1. Where PBEsol left other forms near the best there, the lowest few were relaxed in r²SCAN+rVV10 too. Last, four in PBEsol began from the best structure of a nearby charge. That stage found no clearly lower state that is counted. Since the first supercell's size can decide between close structures, two more of them, at a charge of −1, were relaxed in r²SCAN+rVV10 in a larger one too. No clearly lower state came of that.", "Only the nearest neighbours are listed, so longer bonds may be left out.", "Every value leaves out spin–orbit coupling, which in r²SCAN+rVV10 narrows the host's gap by 0.10 eV (14%).", "The host was relaxed with its symmetry kept. On a coarser k-mesh that both codes took, VASP's gap with the supercell's PAW files differs from our DFT code's in HSE06 by −0.013 eV (−1.3%), and in DD-RSH-CAM by −0.074 eV (−6.4%). The conduction-band bottom is set by our DFT code's gap, so depths below it from VASP's cells would change by as much against VASP's own.", "DD-RSH-CAM's share of exact exchange comes from the electronic permittivity in r²SCAN, and wasn't made self-consistent. Fitted to the screening in the random-phase approximation on r²SCAN's bands, its inverse range is 1.17 Å⁻¹.", "The search can still miss a lower structure. In 91 settled defects of a random sample, twelve further random starting structures at each charge that they held lowered the least energy at some Fermi level by over 0.1 eV in 11, in r²SCAN's first supercell. The median of those falls was 0.4 eV (17% of the gap), and the largest 1.9 eV. Counting unstable charges too, 27 of 424 states fell by over 0.1 eV. This record's values include no such further random structures.", "To scale any error here, 0.1 eV is 9.6% of this crystal's gap in HSE06. The tests and other runs of ours that the methods' notes cite mostly used earlier builds of the programs."], "on r²SCAN+rVV10": ["Aligned by the mean electrostatic potential, HSE06's valence-band top lies 0.17 eV below r²SCAN+rVV10's, and its conduction-band bottom 0.13 eV above r²SCAN+rVV10's, whose gap is 0.74 eV with the supercell's settings. Unless it is said below, a deep level stays put while those edges move, so its depth changes by that edge's shift.", "With r²SCAN+rVV10, VASP also relaxed the states that are stable or nearly so in a larger supercell, of 96 atoms whose images lie 14.6 Å apart, and corrected them likewise. That changed their energies by 0.00 eV at 0, +0.03 eV at 0 with the hole trapped and +0.07 eV at −1. In that cell they and the perfect crystal were last relaxed with four k-points in place of one, which by itself changed their energies by up to 0.05 eV, except that a state with a trapped or a widely spread carrier kept one, and takes that change from a state without it. The results include those changes, while the structures and the relaxation that follows a capture are the first cell's. Any other charge takes the change of the nearest one that was repeated without a trapped carrier. Counting from the valence-band top, the first cell alone gave (0/−1) at 0.33 eV.", "At the level (0/−1) the hole is localised on a single As (one with 3 In and 1 Sr neighbours). Its energy is taken from the orbital that it empties, in the distorted cell with that orbital filled, since r²SCAN would spread it out, and moves with the valence-band top from r²SCAN to HSE06. It isn't known whether the defect can turn positive, since no starting structure put a second hole into the first one's distortion.", "At a charge of −1, it has 4 As at 2.91 to 2.94 Å, where Al had 4 As at 2.47 Å, and lies 0.5 Å off the site, and one As atom has moved 0.9 Å away from the defect's site. At a charge of 0 the defect has the localised hole. 48% of its orbital is on one As, with 10% on one Sr nearby. The As's 3 bonds to In, of 2.56 Å, lengthen by 0.07 Å, and its bond to Sr, of 2.92 Å, lengthens by 0.01 Å.", "These energies put the crystal 8 meV per atom above its competing phases of other formulas, which is within the functional's error, so it is taken as level with them, which narrows the chemical potentials' range or fixes them.", "The following capture's numbers are only for information, and aren't settled, since the carrier is loosely trapped, and in an earlier test in GaN such a one's emission came out 0.8 eV too low, or 23% of its gap. At a charge of 0 the defect can capture an electron from the conduction-band bottom, which frees 0.66 eV. The atoms then move, by 3.7 amu^½ Å in mass-weighted distance, and give 0.14 eV to phonons, so the emission peaks at 0.52 eV. Of that relaxation, 0.02 eV is the correction for the cell's size, mostly for the ions' polarisation beyond it. The motion and its forces are only those within the cell. By the forces that set off that motion, the phonons' mean energy is 19 meV, and so the Huang–Rhys factor is 7.4. That makes the band 0.12 eV wide at half its height in the cold, and 0.20 eV at 300 K. The two states' parabolas cross 0.49 eV up, which is the classical barrier to capture without light. Any error in HSE06's gap passes into these energies.", "The supercell's shape and volume were held, and the strain around this Sr reaches its images, so the formation energies may be too high or too low.", "In GaN, two holes that spread as far over their neighbours as this one still came out about 0.2 eV too deep, or 6% of its gap, in the larger supercell.", "The chemical potentials rest on energies at 0 K in r²SCAN+rVV10, by our DFT code, of the elements, the host and any competing phases, each relaxed within its symmetry and searched for lower magnetic states in small cells. Those phases were picked from lists of known and predicted crystals by earlier calculations and learned potentials' estimates, so one may have been missed. Unmeasured cells that seem to be only the host with a little of the guest weren't counted.", "The potentials depend on a compound of which our lists have no measured structure. If it isn't really so stable, the defect would usually cost less."], "on HSE06": ["Our DFT code then relaxed the perfect cell and eight of the defect's structures in HSE06, on the same lattice but without dispersion forces. The perfect cell's atoms hardly moved. The valence-band top and the gap of 1.04 eV are HSE06's by our DFT code for the crystal's own cell, whose atoms were relaxed likewise, but on a k-mesh and with its symmetry kept. That hardly changed the gap.", "At each structure's end our DFT code searched for a lower electronic state, with the net spin free. The atoms were held in that search, so it can miss a state that is lower only once they have moved. At a charge of +3 the state that counts is that search's, with opposed moments and no net spin, and lies 0.20 eV below the state with no net spin from which the search began, which is part of its gain on relaxing. At a charge of +1 the state that counts is that search's, with opposed moments and no net spin, and lies 0.03 eV below the state with two unpaired electrons from which the search began, which is part of its gain on relaxing.", "At a charge of +1 the defect was also relaxed from the structure and spin that it has in DD-RSH-CAM, which gave no clearly lower state that it holds tightly.", "With r²SCAN+rVV10, VASP also relaxed the states that are stable or nearly so in a larger supercell, of 96 atoms whose images lie 14.6 Å apart, and corrected them likewise. That changed their energies by +0.03 eV at 0 and +0.07 eV at −1. In that cell they and the perfect crystal were last relaxed with four k-points in place of one, which by itself changed their energies by up to 0.05 eV, except that a state with a trapped or a widely spread carrier kept one, and takes that change from a state without it. HSE06 wasn't run in that cell, and its energies at those charges are given the same changes. Any other charge takes the change of the nearest one that was repeated without a trapped carrier. Where its own hole is spread and not trapped, that state takes the change of the one without it.", "As the Fermi level rises through the gap, the defect's charge goes from 0 to −1. (0/−1) lies 0.30 eV above the valence-band top and 0.74 eV below the conduction-band bottom. No positive state was found to be stable in the gap (but no starting structure put a second hole into the first one's distortion).", "Counting from the valence-band top, the study from r²SCAN+rVV10's energies, in the same gap, has (0/−1) at 0.37 eV. That study's energy at a charge of 0 isn't plain r²SCAN's, whose self-interaction tends to spread a carrier. The trapped hole's energy is taken from its orbital, as calculated in the same structure without that carrier.", "At a charge of −1, it has 4 As at 2.92 Å, where Al had 4 As at 2.47 Å, and lies 0.4 Å off the site, and one As atom has moved 0.8 Å away from the defect's site. At a charge of 0, with one unpaired electron and 52% of the atoms' spin on one As, it has 4 As at 2.92 to 2.97 Å, where Al had 4 As at 2.47 Å, and lies 0.6 Å off the site, and one As atom has moved 1.1 Å away from the defect's site.", "At a charge of +1 it can rearrange, but the best such structure that was found misses being stable by 0.10 eV where it comes nearest: it has 4 As at 2.97 to 3.00 Å, where Al had 4 As at 2.47 Å, and lies 0.8 Å off the site, and 2 As atoms have moved 0.8 to 0.9 Å away from the defect's site.", "The defect's own relaxation in HSE06 gained 0.27 eV at +3, 0.05 eV at +1, 0.01 eV at 0 and 0.02 eV at −1. With self-interaction taken out, the study in r²SCAN traps a hole 0.37 eV from the valence-band top, at a charge of 0. Methods can differ by half an eV or more on such a carrier, even on one structure.", "At a charge of 0 the defect can capture an electron from the conduction-band bottom, which frees 0.74 eV. The atoms then move, by 3.8 amu^½ Å in mass-weighted distance, and give 0.15 eV to phonons, so the emission peaks at 0.59 eV. By the forces that set off that motion, the phonons' mean energy is 18 meV, and so the Huang–Rhys factor is 8.2. That makes the band 0.12 eV wide at half its height in the cold, and 0.21 eV at 300 K. The two states' parabolas cross 0.58 eV up, which is the classical barrier to capture without light. Any error in HSE06's gap passes into these energies. Stiff modes rule the phonons' mean energy, so the Huang–Rhys factor is a lower bound. This hybrid's light, as it's calculated here, wasn't checked against measurement. This capture's relaxation rests on one k-point in the first supercell, and has no usable check on more. ", "These further numbers aren't settled. A state at a charge of +2 isn't counted, since a carrier is held only weakly or loosely, and a distortion that wasn't calculated might trap it. If it is counted, then by HSE06's own states, at +3, +2, +1, 0 and −1, the uncounted state at a charge of +2 misses being stable by 0.81 eV. The energy of so spread a hole depends on the cell. At its one k-point, the perfect crystal's highest filled level lies 0.51 eV below the valence-band top, and the hole gains up to 0.10 eV by exchange with itself.", "The search can miss holes that are trapped on separate anions, and the hybrid was given a further start for them only where its notes say so, on one choice of atoms. So a state with several holes may lie lower than any here, by some tenths of an eV or more, which would move or add levels on the valence band's side."], "on DD-RSH-CAM": ["Our DFT code then relaxed the perfect cell and seven of the defect's structures in DD-RSH-CAM, on the same lattice but without dispersion forces. The perfect cell's atoms hardly moved. The valence-band top and the gap of 1.15 eV are DD-RSH-CAM's by our DFT code for the crystal's own cell, whose atoms were relaxed likewise, but on a k-mesh and with its symmetry kept. That hardly changed the gap. DD-RSH-CAM's share of exact exchange falls from 100% at short range to 9% at long range, which is the inverse of the crystal's electronic permittivity, and is half way between at 0.4 Å.", "At each structure's end our DFT code searched for a lower electronic state, with the net spin free. The atoms were held in that search, so it can miss a state that is lower only once they have moved. At a charge of +1 it found a state 0.04 eV lower, with a net moment of 0.0 μB, which isn't counted, since a carrier is in a band or a wide orbital there, which gains too much by exchange with itself in so small a cell.", "With r²SCAN+rVV10, VASP also relaxed the states that are stable or nearly so in a larger supercell, of 96 atoms whose images lie 14.6 Å apart, and corrected them likewise. That changed their energies by +0.03 eV at 0 and +0.07 eV at −1. In that cell they and the perfect crystal were last relaxed with four k-points in place of one, which by itself changed their energies by up to 0.05 eV, except that a state with a trapped or a widely spread carrier kept one, and takes that change from a state without it. DD-RSH-CAM wasn't run in that cell, and its energies at those charges are given the same changes. Any other charge takes the change of the nearest one that was repeated without a trapped carrier. Where its own hole is spread and not trapped, that state takes the change of the one without it.", "As the Fermi level rises through the gap, the defect's charge goes from 0 to −1. (0/−1) lies 0.37 eV above the valence-band top and 0.79 eV below the conduction-band bottom. No positive state was found to be stable in the gap (but no starting structure put a second hole into the first one's distortion).", "Counting from the valence-band top, the study from r²SCAN+rVV10's energies, in HSE06's gap of 1.0 eV, has (0/−1) at 0.37 eV. That puts (0/−1) 0.66 eV below HSE06's conduction-band bottom. That study's energy at a charge of 0 isn't plain r²SCAN's, whose self-interaction tends to spread a carrier. The trapped hole's energy is taken from its orbital, as calculated in the same structure without that carrier.", "At a charge of −1, it has 4 As at 2.91 Å, where Al had 4 As at 2.47 Å, and lies 0.4 Å off the site, and one As atom has moved 0.8 Å away from the defect's site. At a charge of 0, with one unpaired electron and 50% of the atoms' spin on one As, it has 4 As at 2.91 to 2.96 Å, where Al had 4 As at 2.47 Å, and lies 0.6 Å off the site, and one As atom has moved 1.1 Å away from the defect's site.", "The defect's own relaxation in DD-RSH-CAM gained 0.01 eV at +1, 0.00 eV at 0 and 0.01 eV at −1. With self-interaction taken out, the study in r²SCAN traps a hole 0.37 eV from the valence-band top, at a charge of 0. Methods can differ by half an eV or more on such a carrier, even on one structure.", "At a charge of 0 the defect can capture an electron from the conduction-band bottom, which frees 0.79 eV. The atoms then move, by 3.9 amu^½ Å in mass-weighted distance, and give 0.12 eV to phonons, so the emission peaks at 0.67 eV. By the forces that set off that motion, the phonons' mean energy is 20 meV, and so the Huang–Rhys factor is 6.2. That makes the band 0.12 eV wide at half its height in the cold, and 0.19 eV at 300 K. The two states' parabolas cross 0.89 eV up, which is the classical barrier to capture without light. Any error in DD-RSH-CAM's gap passes into these energies. Stiff modes rule the phonons' mean energy, so the Huang–Rhys factor is a lower bound. This hybrid's light, as it's calculated here, wasn't checked against measurement. This capture's relaxation rests on one k-point in the first supercell, and has no usable check on more. ", "These further numbers aren't settled. States at a charge of +3, +2 and +1 aren't counted, since a carrier is held only weakly or loosely, and a distortion that wasn't calculated might trap it. If they are counted, then by DD-RSH-CAM's own states, at +3, +2, +1, 0 and −1, the uncounted state at a charge of +3 misses being stable by 1.48 eV, the uncounted state at a charge of +2 misses being stable by 0.71 eV and the uncounted state at a charge of +1 misses being stable by 0.04 eV. The energy of so spread a hole depends on the cell. At its one k-point, the perfect crystal's highest filled level lies 0.50 eV below the valence-band top, and the hole gains up to 0.16 eV by exchange with itself.", "The search can miss holes that are trapped on separate anions, and the hybrid was given a further start for them only where its notes say so, on one choice of atoms. So a state with several holes may lie lower than any here, by some tenths of an eV or more, which would move or add levels on the valence band's side."]}, "run_times": ["HSE06 single point, with a search for lower states, in our DFT code, 2 runs (48 atoms): 127 to 138 s each on 8 vCPUs (AMD EPYC, Intel Xeon).", "HSE06 relaxation, with a search for lower states, in our DFT code, 9 runs (48 atoms): 60 to 796 s each on 8 vCPUs (AMD EPYC, Intel Xeon).", "HSE06 band edges of the host in our DFT code (8 atoms): 7 s on 16 vCPUs (AMD EPYC).", "HSE06 relaxation of the host's own cell in our DFT code (8 atoms): 22 s on 8 vCPUs (Intel Xeon).", "HSE06 band edges of the host in our DFT code (8 atoms): 18 s on 8 vCPUs (AMD EPYC).", "DD-RSH-CAM single point, with a search for lower states, in our DFT code, 2 runs (48 atoms): 118 to 179 s each on 8 vCPUs (AMD EPYC).", "DD-RSH-CAM relaxation, with a search for lower states, in our DFT code, 8 runs (48 atoms): 82 to 1,272 s each on 8 vCPUs (AMD EPYC, Intel Xeon).", "DD-RSH-CAM band edges of the host in our DFT code (8 atoms): 8 s on 16 vCPUs (AMD EPYC).", "DD-RSH-CAM relaxation of the host's own cell in our DFT code (8 atoms): 57 s on 8 vCPUs (Intel Xeon).", "DD-RSH-CAM band edges of the host in our DFT code (8 atoms): 63 s on 8 vCPUs (Intel Xeon).", "HSE06 single point of a reference in our DFT code, 2 runs (1 atoms): 11 to 14 s each on 8 vCPUs (AMD EPYC, Intel Xeon).", "r²SCAN+rVV10 single point, with a search for lower states, in our DFT code, 3 runs (48 atoms): 31 to 72 s each on 8 vCPUs (AMD EPYC, Intel Xeon).", "r²SCAN+rVV10 single point of a reference in our DFT code, 2 runs (1 atoms): 4 to 6 s each on 8 vCPUs (AMD EPYC, Intel Xeon)."]}